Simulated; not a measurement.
{"formula": "InS", "space_group": "P6_3/mmc", "property": "one free layer's structure and bands, and the energy to peel it off the crystal", "method": {"name": "r²SCAN+rVV10, with HSE06 for the gap that is marked so", "program": "dft", "known_error": "In our tests its exfoliation energies lay within the wide scatter of measurements for three crystals and 35% under the one measurement for a fourth, the gaps of 11 monolayers were on average a fifth narrower than tunnelling spectra give on a substrate (which itself narrows them), and the ionisation energies of three dichalcogenides were within 0.15 eV of the usual values on a substrate, so that with the narrow gaps their affinities came out 0.4 to 0.6 eV too large, while wide-gap BN's ionisation energy was 1.5 eV too small. Those tests were all without HSE06."}, "notes": ["Here k is in the reciprocal vectors of the layer's cell.", "The layer's values leave out spin–orbit coupling.", "The shortest contact between the crystal's layers is S–S.", "The layer was relaxed with about 14 Å of vacuum between its images, keeping its symmetry, and wasn't tested for distortions or unstable vibrations. Its cell is converged to about 0.3% by its stress, with any steps made between relaxations in fixed cells.", "The space group and the ground state are the bulk crystal's, as are the sizes of the errors in the later notes, though their warnings about the method hold for the layer too.", "The remaining notes are on the crystal's structure and ground state.", "The gap in r²SCAN+rVV10 is typically 20 to 30% too narrow, by our tests."], "caution": "Some of these results are doubtful; see the notes after them.", "values": {"exfoliation_energy_meV_per_Å2": 15.6, "exfoliation_energy_meV_per_atom": 51, "layer_band_gap_eV": 2.31, "layer_gap_is_direct": null, "layer_least_direct_gap_eV": 2.39, "layer_least_direct_gap_at": "Γ", "layer_band_gap_hse06_eV": 2.76, "layer_ionisation_energy_eV": 6.67, "layer_electron_affinity_eV": 4.36, "layer_magnetic_order": "none", "layer_thickness_between_outermost_nuclei_Å": 5.15, "layer_strain_when_freed_percent": -0.3, "layer_spacing_in_the_crystal_Å": 8.15, "shortest_contact_between_layers_Å": 3.76}, "structure": {"free_layer": {"layer_group_in_its_standard_setting": "p-6m2", "cell": {"a": 3.858, "b": 3.858, "gamma": 120.0}, "columns": ["element", "x", "y", "height_Å"], "atoms": [["In", 0.6667, 0.3333, -1.395], ["In", 0.6667, 0.3333, 1.395], ["S", 0.3333, 0.6667, -2.574], ["S", 0.3333, 0.6667, 2.574]], "relaxed_in": "r²SCAN+rVV10"}, "bulk_crystal": {"cell": {"a": 3.869, "c": 16.309}, "sites": [["In", "4f", "1/3", "2/3", 0.1645], ["S", "4f", "1/3", "2/3", 0.5928]], "relaxed_in": "r²SCAN+rVV10", "starting_structure": "a guess, made by putting other elements into another crystal's structure, and relaxing or resizing it with learned potentials"}}, "ground_state": {"method": "r²SCAN+rVV10", "program": "dft", "energy_above_hull_meV_per_atom": 13, "magnetic_order": "none"}, "notes_on_the_results": {"notes": ["The layer's gap comes out indirect, with its valence top at a point near k = (0.12, 0.09) and its conduction bottom at Γ, but by under 0.1 eV, too little for the method to settle.", "In HSE06, by the DFT code, at the same positions and without spin–orbit coupling, the layer's gap is 2.76 eV, direct or nearly so. The crystal's gap in HSE06 is 1.70 eV.", "The remaining notes are on the crystal's structure and ground state.", "The crystal lies 13 meV per atom above another structure of this formula, a measured one (COD 1540925) in space group Pnnm."]}, "run_times": {"this_property": ["r²SCAN+rVV10 single point, 6 runs: from 5 s to 7 s (both of those: 8 atoms, 72 k-points) on 4 vCPUs (AMD EPYC), summing to 35 s.", "r²SCAN+rVV10 relaxation in a fixed cell, 3 runs (4 atoms, 36 k-points, cell with vacuum): from 6 s (5 steps) to 11 s (4 steps) on 4 vCPUs (AMD EPYC), summing to 23 s.", "r²SCAN+rVV10 single point with band energies, 2 runs (4 atoms, 36 k-points, cell with vacuum): 7 s (bands at 18 k-points) and 12 s (bands at 57 k-points) on 4 vCPUs (AMD EPYC).", "HSE06 single point with band energies, 2 runs: 18 s (4 atoms, 72 k-points, bands at 2 k-points, cell with vacuum) and 21 s (8 atoms, 98 k-points, bands at 1 k-point) on 16 vCPUs (AMD EPYC).", "Together these used 16 vCPU-minutes."]}}